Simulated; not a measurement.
{"formula": "Ni3Si", "space_group": "Pm-3m", "property": "Bader charges", "method": {"name": "r²SCAN, with Bader's analysis of the density", "program": "our DFT code", "known_error": "In our tests on over 100 crystals, our DFT code's and VASP's mean charges of an element differed by 0.01 e in the median, and by about 0.3 e at most, in perchlorates, where our DFT code's match a calculation with all the electrons."}, "notes": ["A Bader charge is not an oxidation state: in a salt it's usually smaller, and in an alloy it also counts how the atoms share the space.", "Our own script averages the atoms' charges, and gives any maximum of the density on a bond between two like atoms of a non-metal or metalloid to those atoms.", "Electrons between the atoms, as in an electride, count as an atom's unless the density has a maximum there."], "caution": "The crystal's structure or ground state is in some doubt; see the notes after the results.", "values": {"mean_charges_e": {"Ni": -0.15, "Si": 0.46}, "mean_basin_volumes_Å3": {"Ni": 10.3, "Si": 10.7}}, "structure": {"cell": {"a": 3.464}, "sites": [["Ni", "3c", 0, 0.5, 0.5], ["Si", "1a", 0, 0, 0]], "relaxed_in": "r²SCAN", "starting_structure": "a calculated one from the Materials Project"}, "ground_state": {"method": "r²SCAN", "program": "our DFT code", "energy_above_hull_meV_per_atom": 0, "magnetic_order": "none"}, "notes_on_the_results": {"notes": ["The remaining notes are on the crystal's structure and ground state.", "Learned potentials relaxed some other structures of this formula and put them higher, and DFT didn't calculate them, so one may still be lower."]}, "run_times": {"this_property": ["Our DFT code, r²SCAN single point with Bader charges (4 atoms, 5,324 k-points): 7 s on 4 vCPUs (AMD EPYC)."]}}